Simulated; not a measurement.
{"formula": "Gd2BiAuO6", "space_group": "P-1", "property": "Mössbauer parameters", "of": {"nucleus": "197Au"}, "method": {"name": "r²SCAN", "program": "dft", "known_error": "Those of linear gold(I) were 11 to 38% too small, and those of square-planar gold(III) up to 1.9 mm/s off, most of all where the measured one is near zero. These runs use the DFT code's usual PAW data, as the ground state did."}, "notes": ["The hyperfine field rests on the calculated magnetic order, leaves out its orbital and dipolar parts, which can be as large, and isn't given as a value. It has hardly been tested at this nucleus, and may be several times off.", "Spin–orbit coupling is left out, which can move the gradients at and beside Gd, Bi and Au. In our tests it moved some heavy elements' by next to nothing, and Bi's in Bi₂Se₃ by over half.", "The gradients are those of the magnetic state, whose order, uneven filling of the orbitals or slight distortion can give a site a gradient or an asymmetry that the structure's symmetry forbids.", "The remaining notes are on the crystal's structure and ground state.", "r²SCAN can choose the wrong magnetic order, or give one to a crystal that really has none."], "structure": {"cell": {"a": 3.69, "b": 5.631, "c": 7.133, "alpha": 89.87, "beta": 103.03, "gamma": 91.55}, "sites": [["Gd", "2i", 0.389, 0.4716, 0.732], ["Bi", "1a", 0, 0, 0], ["Au", "1b", 0, 0, 0.5], ["O", "2i", 0.1295, 0.7948, 0.297], ["O", "2i", 0.1585, 0.3088, 0.3917], ["O", "2i", 0.477, 0.7359, 0.9755]], "relaxed_in": "r²SCAN", "starting_structure": "a calculated one, made by putting other elements into a structure from the Materials Project or the Crystallography Open Database and relaxing it with the learned potential PET-OMat"}, "values": {"sites": {"Au": {"isomer_shift_mm_per_s": null, "quadrupole_splitting_mm_per_s": 1.43, "Vzz_1e21_V_per_m2": 12.6, "asymmetry": 0.65, "Vzz_axis": "at 85° to its shortest bond (to O)", "contact_hyperfine_field_T": null}}}, "ground_state": {"method": "r²SCAN", "program": "dft", "energy_above_hull_meV_per_atom": 35, "magnetic_order": "antiferromagnetic"}, "notes_on_the_results": {"notes": ["The parameters are for atoms at rest. Velocities are for the γ ray of 77.3 keV. The splitting has the sign of eQVzz, for the ground level's tabulated quadrupole moment Q of +547 mb (Stone, IAEA, INDC(NDS)-0833, 2021).", "At Au the isomer shift comes out as +1.26 mm/s.", "At Au the calculation gives a contact hyperfine field of size 1.8 T.", "By Löwdin's projections in the DFT code, Au's d orbitals hold 9.01 electrons, and dxy + dx²−y² − (dxz + dyz)/2 − dz² is −0.67, with z along the axis of Vzz. These counts move charge from anions to cations, so they compare only between sites with like neighbours, and to about 0.03 electron. A positive imbalance makes Vzz more positive, but uneven p orbitals, which aren't counted, often outweigh it.", "The isomer shift is against a source in Pt, from the density at the nucleus by a straight line that is fitted to the measured shifts of 12 sites. It misses those by nearly a fifth of their range, so the shift isn't given as a value.", "The remaining notes are on the crystal's structure and ground state.", "At its size, the gap in r²SCAN is typically 20 to 40% too narrow, by our tests, and can be under half the real one."]}, "run_times": {"this_property": ["r²SCAN single point with electric field gradients (20 atoms, 128 k-points, spin-polarised): 1.8 min on 16 vCPUs (Intel Xeon).", "r²SCAN single point (20 atoms, 128 k-points, spin-polarised): 65 s on 16 vCPUs (Intel Xeon).", "Together these used 46 vCPU-minutes."]}}